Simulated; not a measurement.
{"formula": "NiMnO(BO3)", "space_group": "Pc", "property": "electric field gradients and quadrupole couplings", "method": {"name": "r²SCAN+U (U = 2.4 eV on Ni and 1.7 eV on Mn)", "program": "our DFT code", "known_error": "In our tests on 74 crystals, none a known magnet or with a U, 83 quadrupole couplings lay typically 10% from the measured ones, but small ones can be far off, and in four salts with nearly degenerate d orbitals Fe's Mössbauer splittings were mostly 1.6 to 3 times too large."}, "notes": ["The gradients are for atoms at rest. Vzz is the tensor's principal value of largest size. A coupling is the size of eQVzz/h, for the isotope's tabulated quadrupole moment Q (Stone, IAEA, INDC(NDS)-0833, 2021). A site's number counts its element's sites in the structure's order.", "The gradients are those of the magnetic state, whose order, uneven filling of the orbitals or slight distortion can give a site a gradient or an asymmetry that the structure's symmetry forbids. Where it makes a site's atoms differ, the largest is given. An NQR line leaves out the hyperfine field of that order, which would split it.", "The remaining notes are on the crystal's structure and ground state.", "In our tests on oxides, the gap in r²SCAN with a U missed measured ones by 0.5 eV on average, and was about as often too wide as too narrow.", "r²SCAN+U can choose the wrong magnetic order, or give one to a crystal that really has none."], "caution": "Some of these results are doubtful; see the notes after them.", "structure": {"cell": {"a": 3.145, "b": 9.246, "c": 9.207, "beta": 92.96}, "sites": [["Ni", "2a", 0, 0.0518, 0], ["Ni", "2a", 0.0139, 0.3165, 0.5122], ["Mn", "2a", 0.5036, 0.4465, 0.784], ["Mn", "2a", 0.5066, 0.1802, 0.2734], ["B", "2a", 0.0348, 0.3711, 0.0535], ["B", "2a", 0.5128, 0.1297, 0.7361], ["O", "2a", 0.0646, 0.4981, 0.1332], ["O", "2a", 0.0682, 0.2403, 0.1222], ["O", "2a", 0.4836, 0.1233, 0.8806], ["O", "2a", 0.5033, 0.3702, 0.3727], ["O", "2a", 0.5252, 0.2634, 0.6637], ["O", "2a", 0.5284, 0.0031, 0.6536], ["O", "2a", 0.9716, 0.3806, 0.9065], ["O", "2a", 0.9755, 0.135, 0.3966]], "relaxed_in": "r²SCAN+U (U = 2.4 eV on Ni and 1.7 eV on Mn)", "starting_structure": "a guess, made by putting other elements into another crystal's structure, and relaxing or resizing it with learned potentials"}, "values": {"sites": {"Ni1": {"Vzz_1e21_V_per_m2": -3.66, "asymmetry": 0.16, "isotope": "61Ni", "quadrupole_coupling_size_MHz": 14.3, "highest_NQR_line_MHz": 7.2}, "Ni2": {"Vzz_1e21_V_per_m2": -4.75, "asymmetry": 0.54, "isotope": "61Ni", "quadrupole_coupling_size_MHz": 18.6, "highest_NQR_line_MHz": 9.73}, "Mn1": {"Vzz_1e21_V_per_m2": -1.79, "asymmetry": 0.78, "isotope": "55Mn", "quadrupole_coupling_size_MHz": 14.3, "highest_NQR_line_MHz": 3.93}, "Mn2": {"Vzz_1e21_V_per_m2": -3.65, "asymmetry": 0.7, "isotope": "55Mn", "quadrupole_coupling_size_MHz": 29.1, "highest_NQR_line_MHz": 8.11}, "B1": {"Vzz_1e21_V_per_m2": 2.78, "asymmetry": 0.12, "Vzz_axis": "at 88° to its shortest bond (to O)", "isotope": "11B", "quadrupole_coupling_size_MHz": 2.72, "highest_NQR_line_MHz": 1.37}, "B2": {"Vzz_1e21_V_per_m2": 2.79, "asymmetry": 0.31, "Vzz_axis": "at 90° to its shortest bond (to O)", "isotope": "11B", "quadrupole_coupling_size_MHz": 2.74, "highest_NQR_line_MHz": 1.39}, "O1": {"Vzz_1e21_V_per_m2": -5.16, "asymmetry": 1.0, "isotope": "17O", "quadrupole_coupling_size_MHz": 3.19, "highest_NQR_line_MHz": 0.845}, "O2": {"Vzz_1e21_V_per_m2": -5.58, "asymmetry": 0.86, "isotope": "17O", "quadrupole_coupling_size_MHz": 3.46, "highest_NQR_line_MHz": 0.935}, "O3": {"Vzz_1e21_V_per_m2": -10.0, "asymmetry": 0.14, "isotope": "17O", "quadrupole_coupling_size_MHz": 6.21, "highest_NQR_line_MHz": 1.86}, "O4": {"Vzz_1e21_V_per_m2": 5.57, "asymmetry": 0.55, "isotope": "17O", "quadrupole_coupling_size_MHz": 3.45, "highest_NQR_line_MHz": 0.983}, "O5": {"Vzz_1e21_V_per_m2": 4.57, "asymmetry": 0.28, "isotope": "17O", "quadrupole_coupling_size_MHz": 2.83, "highest_NQR_line_MHz": 0.835}, "O6": {"Vzz_1e21_V_per_m2": 4.31, "asymmetry": 0.36, "isotope": "17O", "quadrupole_coupling_size_MHz": 2.67, "highest_NQR_line_MHz": 0.781}, "O7": {"Vzz_1e21_V_per_m2": -10.5, "asymmetry": 0.38, "isotope": "17O", "quadrupole_coupling_size_MHz": 6.5, "highest_NQR_line_MHz": 1.9}, "O8": {"Vzz_1e21_V_per_m2": 4.75, "asymmetry": 0.4, "isotope": "17O", "quadrupole_coupling_size_MHz": 2.94, "highest_NQR_line_MHz": 0.857}}}, "ground_state": {"method": "r²SCAN+U", "program": "our DFT code", "energy_above_hull_meV_per_atom": 8, "magnetic_order": "antiferromagnetic"}, "notes_on_the_results": {"notes": ["By Löwdin's projections, B1's p orbital along the axis of Vzz holds 0.53 electrons, and the two across it 0.64 each on average; B2's p orbital along the axis of Vzz holds 0.53 electrons, and the two across it 0.64 each on average. These counts move charge from anions to cations, so they compare only between sites with like neighbours, and to about 0.03 electron. In our tests an imbalance of under 0.2 electron followed the gradient poorly.", "The gradient at Ni1 and Ni2 is less sure than the known error says. In our repeats of gradients over 0.3 × 10²¹ V/m² that passed our other checks, our DFT code's and VASP's sizes differed by over a quarter at 17 of 48 sites of Ni and 12 of 44 of Ir, against 4% of all others.", "Where the asymmetry is near 1, Vzz's sign and axis say little.", "The remaining notes are on the crystal's structure and ground state.", "The electrons with a U may settle in several states, and this is the lowest that a search found in this cell."]}, "run_times": {"this_property": ["Our DFT code, r²SCAN+U single point with electric field gradients (56 atoms, 72 k-points, spin-polarised): 8.0 min on 16 vCPUs (AMD EPYC).", "Our DFT code, r²SCAN+U single point (56 atoms, 72 k-points, spin-polarised): 8.4 min on 16 vCPUs (AMD EPYC).", "Together these used 4.4 vCPU-hours."]}}